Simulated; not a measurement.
{"step": "AlF2I* → AlF2* + I*", "face": "IrAl(110)", "about": "Part of a network of reactions for the thermal atomic layer deposition of IrAl on itself. The slab was cut from the crystal at rev-vdW-DF2's lattice (a = 3.006 Å), and is 6.5 Å thick, with its lowest 50% of atoms held and Al and Ir outermost. In rev-vdW-DF2 it had the lowest surface energy, by only 1 to 3%, of 8 endings of 5 low-index faces that aren't polar, each in its smallest cell, at chemical potentials midway between those of the film's equilibria with its two neighbouring solids. In rev-vdW-DF2's tests of this slab with Cl, CO and an adatom, a finer k-mesh than the energies' moved an energy of adsorption by up to 0.04 eV (2.2%), a wider cell (where the site was the same) by 0.02 eV (1.0%), and more held layers by 0.08 eV (4.1%), where the percentages are of those energies' mean size.", "method": "Plane-wave PAW DFT in our DFT code. rev-vdW-DF2 made the structures and vibrations, from starts that learned potentials proposed, and r²SCAN+rVV10, optB88-vdW and RPBE are single points on those structures. optB88-vdW is close kin to rev-vdW-DF2, so their agreement shows little, and RPBE has no dispersion, so it binds large fragments too weakly. A star marks what is adsorbed. Each fragment is alone in its cell on a clean face, where a film that grows is crowded and rough. Energies are electronic, with no zero-point energy unless they say so. The slab is Al32Ir32, with its lowest 32 atoms held, in a cell of 1.02 nm² by 22.5 Å, with a dipole correction. Its k-mesh is 2×2 shifted for structures and 3×3 for energies, which are extrapolated from a Gaussian smearing of 0.2 eV. Each energy had a search for lower electronic states. rev-vdW-DF2's also tested for a magnet, and the other methods have spin only where it found one. Wavenumbers are with the slab held still, so by the reduced mass the stretch of a bond to one of its atoms is too low, by up to about half where that atom is much the lighter. Reactants and products are each at their lowest found, and apart, from runs that aren't among those timed here. Free molecules and solids were relaxed in rev-vdW-DF2 too, in cells and meshes of their own, and each method has one cutoff for them and the slab. Atoms count as bonded within 1.22 times the sum of their covalent radii plus 0.1 Å, and hollows of different stacking aren't told apart.", "search": "The learned potential PET-MAD began 18 scans and 40 guesses with the bonds half made, and refined the lowest, which it also tried at 24 other places. Another learned potential climbed from 32 copies of the lowest tops. DFT tried 3 of the lowest paths, and a lower one may exist. Moves between sites and conformers are taken to be faster than the step. One calculator jumped between all these structures, which is the likely cause of any warning on its trajectory's energy.", "known_errors": ["Against 15 barriers of small molecules on Ru, Rh, Ir and NiAl, derived from measurements (three are those of functionals that match molecular beams, one of them RPBE), the mean absolute error was 0.41 eV (46% of the mean size) in rev-vdW-DF2, 0.50 (55%) in r²SCAN+rVV10, 0.35 (39%) in optB88-vdW and 0.16 (18%) in RPBE. On average rev-vdW-DF2 put the 7 from the gas 0.56 eV (77%) too low, the 5 splittings on the surface 0.29 eV (31%) too low and the 3 recombinations 0.28 eV (22%) too high. In rev-vdW-DF2, 29 differences between them of over 0.2 eV (0.87 on average) were 58% off, and 86% had the right sign. So rev-vdW-DF2 missed our pass mark (0.2 eV and 25%, with differences under 50% off and 85% right in sign). RPBE met it. Trends between faces are barely tested. No measured case had a halogen, a precursor or a large ligand, or was on Mo or a silicide.", "In all 26 whole reactions that were checked against tabulated enthalpies (of metal halides, carbonyls and RuO₄), all four methods put the way from the gaseous precursor to the film too far uphill, by a mean 1.6 to 1.9 eV a molecule (47% to 57% of the mean size). Their spread doesn't show this error, and how it's shared among the steps is unknown.", "A random 162 steps were searched again on PET-MAD alone, about three times as hard and from another seed. In rev-vdW-DF2 its top was over 0.1 eV lower (about 14% of a typical barrier) in 24, and that much higher in 11. Only 10 of the lower ones were converged saddles that lead to the products, and those were at most 0.5 eV lower.", "As a test of the program alone, VASP made r²SCAN+rVV10 single points on the same structures for 1099 steps of smaller fragments without spin. Its barriers differed from our DFT code's by a mean 0.004 eV (0.6% of their mean size), and by at most 0.03."], "outcome": "The top is a saddle that was converged on DFT's forces, with a negative curvature along its mode. DFT relaxations from its two sides gave the structures before and after it. Those could stop at 0.05 eV/Å, so either may be a shelf and no true minimum. It's the highest point of a path of several stages, not all of which DFT followed. This stage only stretches the bond past its limit, and the step then ends over a later saddle, 0.15 eV lower in rev-vdW-DF2.", "top_above_the_reactants_eV": {"rev-vdW-DF2": 0.03, "r²SCAN+rVV10": 0.01, "optB88-vdW": 0.05, "RPBE": 0.04, "range": "0.04 eV, of values near zero (0.04 eV without RPBE)"}, "top_above_the_free_molecule_eV": {"rev-vdW-DF2": -2.6, "r²SCAN+rVV10": -2.94, "optB88-vdW": -2.58, "RPBE": -1.67, "range": "1.27 eV, 52% of their mean size (0.36 eV without RPBE)", "signs": "agree"}, "reaction_energy_eV": {"rev-vdW-DF2": -0.39, "r²SCAN+rVV10": -0.44, "optB88-vdW": -0.32, "RPBE": -0.37, "range": "0.12 eV, 32% of their mean size (0.12 eV without RPBE)", "signs": "agree"}, "rates": {"about": "By transition-state theory, at kT/h over the highest in free energy of the top and the two sides, with no tunnelling, diffusion or count of equivalent paths. Where two fragments meet, a constant is per site, and is to be multiplied by both coverages. The adsorbate's atoms vibrate harmonically on a rigid slab, with imaginary modes and those under 50 cm⁻¹ raised to that, which understates the entropy of what is loosely bound.", "°C": [200, 300, 400], "forward": {"rev-vdW-DF2_zero_point_change_to_the_top_eV": -0.01, "rev-vdW-DF2_prefactor_over_the_top_at_300_°C_per_s": "2.5e+12", "log10_rate_constant_per_s": {"rev-vdW-DF2": [12.1, 12.2, 12.2], "r²SCAN+rVV10": [12.4, 12.4, 12.4], "optB88-vdW": [11.9, 12.0, 12.1], "RPBE": [12.0, 12.1, 12.1], "range": [0.5, 0.4, 0.3], "range_without_RPBE": [0.5, 0.4, 0.3]}}, "backward": {"rev-vdW-DF2_zero_point_change_to_the_top_eV": 0.0, "rev-vdW-DF2_prefactor_over_the_top_at_300_°C_per_s": "1.9e+12", "log10_rate_constant_per_s": {"rev-vdW-DF2": [7.8, 8.6, 9.1], "r²SCAN+rVV10": [7.5, 8.3, 8.9], "optB88-vdW": [8.4, 9.0, 9.5], "RPBE": [8.0, 8.7, 9.3], "range": [0.9, 0.7, 0.6], "range_without_RPBE": [0.9, 0.7, 0.6]}}, "from_the_gas": {"about": "Of an ideal gas that is trapped at every collision, and then either leaves or takes this step, on 15 sites a nm².", "collisions_per_site_and_s_at_10_Pa": [5800.0, 5300.0, 4900.0], "log10_chance_per_collision": {"rev-vdW-DF2": [0.0, 0.0, 0.0], "r²SCAN+rVV10": [0.0, 0.0, 0.0], "optB88-vdW": [0.0, 0.0, 0.0], "RPBE": [0.0, 0.0, 0.0], "range": [0.0, 0.0, 0.0], "range_without_RPBE": [0.0, 0.0, 0.0]}}}, "in_rev-vdW-DF2": {"apart": {"AlF2I*": "Al to 1 Al and 1 Ir; F to 1 Al; I to 1 Ir", "AlF2*": "Al to 2 Al and 2 Ir; F to 1 Al", "I*": "I to 1 Al and 2 Ir"}, "along_the_path": {"before": {"eV_against_the_top_on_the_structures_mesh": -0.05, "parting_Al1–I4_Å": 2.76, "bonded": "Al to 1 Al and 1 Ir; F to 1 Al; I to 1 Ir"}, "top": {"eV_against_the_top_on_the_structures_mesh": 0.0, "parting_Al1–I4_Å": 3.02, "bonded": "Al to 1 Al and 2 Ir; F to 1 Al; I to 1 Al and 1 Ir"}, "after": {"eV_against_the_top_on_the_structures_mesh": -0.29, "parting_Al1–I4_Å": 3.54, "bonded": "Al to 2 Al and 2 Ir; F to 1 Al; I to 1 Al and 2 Ir"}}, "at_the_top": {"bonds_to_the_slab_Å": {"Al1–Ir(s)": [2.4, 3.12], "Al1–Al(s)": [2.8], "F3–Al(s)": [1.93], "I4–Ir(s)": [2.79], "I4–Al(s)": [3.02]}, "own_bonds_Å": {"Al1–F2": 1.66, "Al1–F3": 1.8, "Al1–I4": 3.02}, "bader_charge_e": 0.09, "bader_charges_e": {"Al1": 2.26, "F2": -0.88, "F3": -0.95, "I4": -0.35}, "work_function_eV": {"clean": 5.22, "with_it": 5.58}, "d_band_centre_of_the_bonded_atoms_when_clean_eV": -1.69, "largest_move_of_a_slab_atom_Å": 0.26, "wavenumbers_cm-1": "35i 37 75 94 111 131 173 189 253 327 535 823", "structure_Å": "Al1 0.00 0.00 2.06; F2 -0.70 -0.02 3.56; F3 1.70 -0.57 2.14; I4 1.04 2.81 2.43; Al(s) 2.02 -0.67 0.24; Ir(s) 1.14 1.85 -0.18; Ir(s) -0.68 -0.60 -0.17; Al(s) 0.16 4.32 -0.04"}}, "notes": ["No barrier was sought between the gas and its adsorbed state."], "doubts": ["Some of these results are doubtful; see the notes after them."], "notes_on_the_results": {"doubts": ["AlF2I* has a pose 0.24 eV lower in rev-vdW-DF2 that counts as broken, though its Al–I distance is only 3.50 Å, so its energy depends on where a bond is taken to end."]}, "run_times": ["a search for a fragment's poses with the learned potential PET-MAD (68 atoms): 674 s on 16 vCPUs (Intel Xeon).", "a search for a step's saddles with the learned potential PET-MAD (68 atoms): 385 s on 16 vCPUs (AMD EPYC).", "rev-vdW-DF2 search for a saddle and its ends in our DFT code, with the learned potential PET-MAD choosing the steps, 5 runs (68 atoms): 212 to 831 s each on 16 vCPUs (AMD EPYC, Intel Xeon).", "rev-vdW-DF2 relaxation of a slab in our DFT code (64 atoms): 18 s on 16 vCPUs (AMD EPYC).", "rev-vdW-DF2 single point on a slab in our DFT code, with a search for lower electronic states, 3 runs (64 to 68 atoms): 18 to 507 s each on 16 vCPUs (AMD EPYC, Intel Xeon).", "r²SCAN+rVV10 single point on a slab in our DFT code, with a search for lower electronic states, 2 runs (64 to 68 atoms): 67 to 111 s each on 16 vCPUs (AMD EPYC).", "optB88-vdW single point on a slab in our DFT code, with a search for lower electronic states, 2 runs (64 to 68 atoms): 24 to 75 s each on 16 vCPUs (AMD EPYC).", "RPBE single point on a slab in our DFT code, with a search for lower electronic states, 2 runs (64 to 68 atoms): 18 to 88 s each on 16 vCPUs (AMD EPYC, Intel Xeon).", "searches for saddles and their ends with a learned potential, and not DFT (68 atoms): 6 s on one shared H100.", "rev-vdW-DF2 force constants of an adsorbate by finite differences in our DFT code (68 atoms): 302 s on 16 vCPUs (AMD EPYC)."]}